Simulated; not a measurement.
{"formula": "SbO2F", "space_group": "Cc", "property": "point defect", "of": {"defect": "O on F's site"}, "method": {"name": "HSE06 supercell at one k-point, with the atoms held where r²SCAN left them after a search in PBEsol, and corrected for its size", "program": "VASP 6.6.1, with our DFT code for the band gap and the permittivities, and pydefect 0.10.1 for the correction"}, "notes": ["Charges from +1 to −1 were calculated, in a supercell of 64 atoms whose images lie 10.1 Å apart. There, at one mean-value k-point, away from Γ, VASP relaxed ten defect structures with PBEsol, and then, with r²SCAN, the best at each charge that the defect held. A relaxation stops, often at its first step in the second functional, once it is predicted to gain under 4 meV more in the first or 8 meV in the second, and that gain is counted. One that runs out of steps may have up to 50 meV left. The size correction (after Kumagai and Oba) uses a static permittivity of 8.8 to 14.1 by axis.", "VASP then ran HSE06 on three of the defect's structures and on the perfect cell, with the atoms held. Those are the states that were stable in r²SCAN or might become so, and the hybrid hasn't tested any other charge. The valence-band top is the perfect cell's highest level, moved by r²SCAN's step from its k-point to the true top, and the gap of 3.2 eV is HSE06's by our DFT code. These values leave out spin–orbit coupling, which hardly changes the ground state's gap.", "Each charge's spin was chosen at a k-point that splits degenerate levels, and in PBEsol unless another came close there, so a higher one may be the true one. Only the nearest neighbours are listed, so longer bonds may be left out.", "The remaining notes are on the crystal's structure and ground state.", "The gap in r²SCAN is typically 20 to 30% too narrow, by our tests."], "caution": "Some of these results are doubtful; see the notes after them.", "values": {"host_band_gap_eV": 3.23, "stable_charges": [0, -1], "further_charges_may_be_stable": true, "transition_levels": [{"charges": "0/-1", "above_valence_band_eV": 1.33, "below_conduction_band_eV": 1.9}]}, "structure": {"cell": {"a": 8.618, "b": 5.17, "c": 5.468, "beta": 124.58}, "sites": [["Sb", "4a", 0, 0.2185, 0], ["O", "4a", 0.0665, 0.0781, 0.7489], ["O", "4a", 0.2403, 0.3804, 0.2622], ["F", "4a", 0.4315, 0.0559, 0.7495]], "relaxed_in": "r²SCAN", "starting_structure": "a calculated one from the Materials Project"}, "ground_state": {"method": "r²SCAN", "program": "our DFT code", "energy_above_hull_meV_per_atom": 24, "magnetic_order": "none"}, "notes_on_the_results": {"notes": ["A charge of +1 isn't counted, since its last carriers may belong to the host, and stay near the defect only in so small a cell. But it may be a real state of the defect.", "As the Fermi level rises through the gap, the defect's charge seems to go from +1 to 0, then −1. (+1/0) isn't settled, and came out 0.18 eV above the valence-band top and 3.05 eV below the conduction-band bottom. (0/−1) lies 1.33 eV above the valence-band top and 1.90 eV below the conduction-band bottom.", "Counting from the valence-band top, the study from r²SCAN's energies, in the same gap, has (0/−1) at 1.53 eV.", "At a charge of −1, it has 2 Sb at 1.95 Å, where F had 2 Sb at 2.09 to 2.12 Å. At a charge of 0, with one unpaired electron and 80% of the atoms' spin on one O, it has 2 Sb at 2.08 Å, where F had 2 Sb at 2.09 to 2.12 Å. At a charge of +1, with two unpaired electrons and 41% of the atoms' spin on one O, it has 2 Sb at 2.10 Å, where F had 2 Sb at 2.09 to 2.12 Å.", "At a charge of +1, HSE06 leaves a force of 0.8 eV/Å, net of any in the perfect cell, on an atom, so that state might gain up to some tenths of an eV by relaxing.", "HSE06 often makes so wide a gap too narrow, by a few tenths of an eV or, in the widest, by over 2 eV, so levels may lie further from one edge or both than is given, and one just inside the true gap may be missed.", "The remaining notes are on the crystal's structure and ground state.", "The crystal lies 24 meV per atom above another structure of this formula, one from our own calculations in space group P2_1/c, whose strongest bonds, judged by their lengths, form layers."], "on_the_method": {"known_error": "This sort of defect wasn't checked systematically, but donors' levels deeper than 0.1 eV were 0.3 eV from measured ones on average, and anion vacancies' 0.5 eV."}}, "run_times": {"this_property": ["Our DFT code, r²SCAN single point (8 atoms, 100 k-points): 8 s on 4 vCPUs (Intel Xeon 6975P-C).", "Our DFT code, HSE06 single point with band energies (8 atoms, 100 k-points, bands at 2 k-points): 24 s on 16 vCPUs (Intel Xeon).", "Our DFT code, r²SCAN single point with band energies (8 atoms, 196 k-points, bands at 4 k-points): 11 s on 4 vCPUs (Intel Xeon).", "Our DFT code, r²SCAN DFPT Γ-point phonons, permittivity and Born charges with their ground state (8 atoms, 144 k-points, further k-points of its own for the field's response): 36 s on 16 vCPUs (Intel Xeon).", "pydefect, finite-size charge corrections, 12 runs: 1 to 4 s each on 4 vCPUs, summing to 25 s.", "Its runs, timed or not, include those on the perfect crystal, and the semilocal search for the defect's structures."]}}